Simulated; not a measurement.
{"formula": "CaRh2GaGe", "space_group": "P4/nmm", "property": "optical response and colour of a metal", "method": {"name": "r²SCAN", "program": "dft", "known_error": "In our tests on 21 metals, its reflectance near 633 nm missed the measured one by 4 percentage points in the median, but by 19 to 28 in copper, TiN and AuAl₂, and in an earlier test by 38 in VN."}, "notes": ["The spectrum is that of independent particles, without local fields or spin–orbit coupling. The free electrons' damping isn't calculated, but taken as 0.1 eV. The transitions between bands are smeared by 0.1 eV, and their lifetimes, which would smooth peaks and dips, are left out.", "A reflectance is a flat surface's at normal incidence, and the colour is that of its mirror reflection in daylight. They and ε are means over polarisations. The film is free-standing and has that mean ε, and the sunlight is AM1.5G. The sphere is far smaller than the wavelength, and a value for a range is a mean over photon energy.", "The lowest plasmon is taken as the first energy at which ε₁ rises through zero with an ε₂ under 2, or under 5 if that zero is sharp. The strongest peak of energy loss can lie far higher. Over 8 eV ε₁ often grazes zero, so the plasmon can be many eV wide, and another zero could have counted. Its energy hasn't been tested against measurement."], "values": {"unscreened_plasma_energy_of_free_electrons_eV": 4.42, "least_unscreened_plasma_energy_over_polarisations_eV": 4.0, "polarisation_of_plasmon_and_onset": "across c", "lowest_plasmon_eV": 14.03, "interband_onset_eV": null, "reflectance_percent": {"450 nm": 52, "550 nm": 57, "633 nm": 61, "650 nm": 62}, "permittivity_at_633_nm": {"ε1": -6.0, "ε2": 16}, "interband_ε2": {"0.5 eV": 51, "0.75 eV": 65, "1 eV": 40, "1.25 eV": 25, "1.5 eV": 23, "2 eV": 16, "3 eV": 9.7, "5 eV": 4.9}, "plasmonic_quality_−ε1/ε2_at_633_nm": 0.37, "colour_CIELAB": {"L*": 80, "a*": 1, "b*": 5, "C*": 6}, "sunlight_absorbed_by_an_opaque_piece_percent": 37, "daylight_through_a_10_nm_film_percent": 29, "width_of_hyperbolic_range_eV": 0.0, "absorption_of_a_small_sphere_in_water_um2_per_um3": {"400 to 700 nm": 21, "700 to 1350 nm": 4.9}, "mean_interband_ε2_from_800_to_2500_nm": 42}, "structure": {"origin_choice": 2, "cell": {"a": 4.175, "c": 10.201}, "sites": [["Ca", "2c", 0.25, 0.25, 0.2484], ["Rh", "2a", 0.75, 0.25, 0], ["Rh", "2c", 0.25, 0.25, 0.6352], ["Ga", "2b", 0.75, 0.25, 0.5], ["Ge", "2c", 0.25, 0.25, 0.8739]], "relaxed_in": "r²SCAN", "starting_structure": "a calculated one from the Open Quantum Materials Database"}, "ground_state": {"method": "r²SCAN", "program": "dft", "energy_above_hull_meV_per_atom": 0, "magnetic_order": "none"}, "notes_on_the_results": {"notes": ["The free electrons' plasma energy is 4.42 eV (4.6 across c and 4.0 along c). The plasmon is given for light polarised across c, where the crystal conducts best. That polarisation's ε₁ first rises through zero at 1.38 eV, but with an ε₂ of 23 that is too damped to count as a plasmon. The lowest zero that is sharp, or has little loss, is the plasmon at 14.03 eV.", "Up to 8 eV, the mean ε₂ of the transitions between bands has a local peak of 68 at 0.7 eV. For light polarised across c, the ε₂ of the transitions between bands is already over 1 at 0.3 eV, the lowest energy that is looked at, so no onset is given. A clear window, in which it stays under 1 just above the plasmon, is looked for only where the plasmon lies under 5 eV.", "At 633 nm, depending on the polarisation, it reflects 58% across c and 66% along c, a contrast of 8 points.", "The absorption of a small sphere of it in water has no strong, clear peak between 0.5 and 5 eV, but rises to 63 μm² per μm³ by 5 eV. The sphere's plasmon needs ε₁ near −3.5 and a small ε₂.", "From 5.19 eV to 5.97 eV, ε₁ is negative for one polarisation and positive for another, and that is the widest of several such stretches. But to count as hyperbolic it has to be larger in size than ε₂ in both, and no such range is 0.05 eV wide. Within that stretch it comes nearest at 5.36 eV, where ε is 0.96 + 4.3i across c and −0.86 + 5.8i along c."]}, "run_times": {"this_property": ["r²SCAN single point with independent-particle optics (10 atoms, 384 k-points, 192-point k-mesh for the optics, 159 bands, k·p interpolation between the k-points): 49 s on 4 vCPUs (AMD EPYC)."]}}